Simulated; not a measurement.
{"formula": "Y2Ti3O9", "space_group": "Pnma", "property": "effective masses", "method": {"name": "r²SCAN without spin–orbit coupling or phonons, as the bare bands' conductivity masses, averaged over each edge's carriers at 300 K", "program": "The DFT code and BoltzTraP2 26.3.1", "known_error": "We have no test on bands as narrow as its holes', whose masses depend strongly on the functional, and whose real carriers often hop as small polarons, while in our tests the electrons' masses of 12 semiconductors were 8% off HSE06's."}, "notes": ["A carrier's mass is the harmonic mean over directions.", "The distance to the next band is the least at one k-point, among the states within 0.1 eV of the edge.", "Coordinates of k are in the reciprocal axes of the conventional cell.", "The remaining notes are on the crystal's structure and ground state.", "The gap in r²SCAN is typically 20 to 30% too narrow, by our tests."], "values": {"electron_mass_mₑ": 1.4, "electron_masses_by_direction_mₑ": {"along b": 0.74, "along a": 1.9, "along c": 3.3}, "electron_density_of_states_mass_mₑ": 2.4, "effective_density_of_conduction_states_at_300_K_per_cm3": 9.1e+19, "conduction_bottom_at": "near k = (0, 0, 0.3)", "distance_to_the_next_conduction_band_eV": 0.0, "hole_mass_mₑ": 3.3, "hole_masses_by_direction_mₑ": {"along c": 1.3, "along a": 14, "along b": 16}, "hole_density_of_states_mass_mₑ": 5.4, "effective_density_of_valence_states_at_300_K_per_cm3": 3.2e+20, "valence_top_at": "Γ", "distance_to_the_next_valence_band_eV": 0.0}, "structure": {"cell": {"a": 16.378, "b": 7.613, "c": 5.265}, "sites": [["Y", "4c", 0.0167, 0.25, 0.4902], ["Y", "4c", 0.1864, 0.25, 0.0166], ["Ti", "4a", 0, 0, 0], ["Ti", "8d", 0.1662, 0.5074, 0.5046], ["O", "4c", 0.1546, 0.25, 0.6036], ["O", "4c", 0.33, 0.25, 0.9377], ["O", "4c", 0.492, 0.25, 0.587], ["O", "8d", 0.062, 0.5307, 0.6861], ["O", "8d", 0.0958, 0.0664, 0.2081], ["O", "8d", 0.242, 0.534, 0.7724]], "relaxed_in": "r²SCAN", "starting_structure": "a calculated one from the Materials Project"}, "ground_state": {"method": "r²SCAN", "program": "dft", "energy_above_hull_meV_per_atom": 52, "magnetic_order": "none"}, "run_times": {"this_property": ["r²SCAN single point with band energies, 7 runs (56 atoms, 18 k-points): from 11 s (bands at 2 k-points) to 3.0 min (bands at 320 k-points) on 16 vCPUs (AMD EPYC), summing to 11 min.", "BoltzTraP2, band interpolation and Boltzmann transport (56 atoms, 22 bands, 463 irreducible k-points): 11 s on 4 vCPUs (AMD EPYC).", "Together these used 3.1 vCPU-hours."]}}